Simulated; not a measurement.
{"formula": "La2FeRhSi2", "space_group": "P-4m2", "property": "magnetic ground state among collinear orders", "method": {"name": "r²SCAN", "program": "dft", "known_error": "On metals of V to Ni other than oxides and halides in our tests, it told rightly whether a magnet has a net moment or is an antiferromagnet in 82 of 96, made strong magnets' net moments 14% too large on average, and gave moments to 13 of 22 that have no magnetic order. Its competing phases and elements may have used any of our builds. Put on one zero, their energies agreed within 0.13 meV per atom in nine of ten, but about one magnetic run in fifty ended in another state."}, "notes": ["The moments are spins alone, and a site's is that within a sphere whose radius is about 0.4 of its atom's shortest bond.", "r²SCAN puts the magnetic metals Cr, Fe and Co too low in energy beside many of their compounds, so one that has been made can seem unstable, most of all where that element is among its competing phases.", "Plain r²SCAN's moments in the antiferromagnetic metals that we tested were about right where the measured ones are large, but 1 to 2 μB too high where those are about 2 μB or less. Plain r²SCAN also gives moments, small or large, to many metals that have no magnetic order."], "caution": "Some of these results are doubtful; see the notes after them.", "values": {"magnetic_order": "antiferromagnetic", "kind_of_order_is_decided_in_this_method": true, "net_moment_μB_per_formula_unit": 0.0, "site_moments_μB": {"Fe": [2.3, -2.3]}, "list_of_orders": [{"order": "the ground state's order (spins opposed in all of the Fe–Fe pairs at 4.23 Å and none at 7.06 Å)", "energy_meV_per_magnetic_atom": -123}, {"order": "spins opposed in all of the Fe–Fe pairs at 4.23 Å and all at 7.06 Å", "energy_meV_per_magnetic_atom": -111}, {"order": "spins opposed in half of the Fe–Fe pairs at 4.23 Å and none at 7.06 Å (1.8 μB on Fe)", "energy_meV_per_magnetic_atom": -53}, {"order": "parallel spins", "energy_meV_per_magnetic_atom": 0}]}, "structure": {"cell": {"a": 4.243, "c": 7.01}, "sites": [["La", "2g", 0, 0.5, 0.3178], ["Fe", "1a", 0, 0, 0], ["Rh", "1b", 0.5, 0.5, 0], ["Si", "2g", 0, 0.5, 0.8296]], "relaxed_in": "r²SCAN", "starting_structure": "a calculated one, made by putting other elements into a structure from the Materials Project or the Crystallography Open Database and relaxing it with the learned potential PET-OMat"}, "ground_state": {"method": "r²SCAN", "program": "dft", "energy_above_hull_meV_per_atom": 74}, "notes_on_the_results": {"notes": ["By their coarse meshes of k-points, the list's energies can be several meV off.", "Spins are opposed in all of the Fe–Fe pairs at 4.24 Å and in none at 6.00 Å. The spins form alternating (110) layers, 3.0 Å apart.", "This is the lowest state found from 12 collinear starts. The list's distances and energies, per Fe, are from rougher runs with fewer k-points, on one structure close to the final one. With the two compared states relaxed and with the full k-points, this state lies 21 meV per Fe below the state without moments. The list leaves out further states, from +12.7 up."]}}